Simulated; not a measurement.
{"material": "amorphous Hf₅₈Si₂₄La₁₈ oxide", "family": "amorphous high-κ oxides", "design": {"base": "Hf", "second": "Si", "second_percent": 24, "third": "La", "third_percent": 18, "fourth": null, "fourth_percent": 0, "nitrogen": 0}, "nominal_atomic_percent": {"Hf": 19.93, "La": 6.19, "O": 65.64, "Si": 8.25}, "method": "One cell of this glass, which learned potentials quenched from the melt and DFT then relaxed. One cell's values scatter about the glass's. Springs kept the hot anions from pairing. So fast a quench leaves more disorder than a real glass has, and the composition may really crystallise or unmix. VASP then calculated the cells in r²SCAN+rVV10 at one k-point, without spin. A cell counts as relaxed if no force is over 0.15 eV/Å. A learned potential proposes how the ions follow a strain or a field, and directions in which it slides are pinned. That can leave one cell's modulus a fifth too high. The moduli are Voigt's averages, an upper bound. Neighbours are counted within 1.32 times the cation's usual distance to its three nearest anions, and their means are over the cations. The mean bond length averages each kind of bond's median. The formation energy is from the elements' crystals and molecules, whose runs had their own cutoff and k-meshes, with no correction. The electrons' responses are plain r²SCAN's. The spectrum is of independent electrons on a finer mesh, with the empty bands raised by HSE06's shift. Tauc's line is fitted where α is 30,000 to 200,000 per cm, and no gap is given where it ends well below the cells' lowest transitions. The index is at 633 nm, from ε∞ in a finite field, with that spectrum's dispersion.", "check_against_measurements": {"summary": "Against measurements on dense films and bulk glasses of oxides and oxynitrides, this method's mean error, and its root-mean-square error in a change, were: density 1% low and 5% (45 cases); Young's modulus 18% low and 21% (29 cases); index 1% high and 3% (34 cases); dielectric constant κ 3% low and 37% (76 cases); Tauc gap 13% low and 23% (31 cases, and 1 with no value). Over amorphous materials of all sorts, they were 1% high and 2% for 50 bond lengths, and 1% high and 13% for 53 coordination numbers. No formation energy or thermal conductivity was compared.", "properties": {"density": {"bar": "met", "least_change_taken_as_resolved": "12%"}, "Young's modulus": {"bar": "missed, with an error in a change of 21% (23% among films), against a bar of 11% and 64% for predicting no change", "least_change_taken_as_resolved": "26%"}, "refractive index": {"bar": "missed, with an error in a change of 4.1% among films, against a bar of 3.5% and 19% for predicting no change", "least_change_taken_as_resolved": "7%"}, "dielectric constant κ": {"bar": "missed, with an error in a change of 37% (45% among films), against a bar of 15% and 90% for predicting no change", "least_change_taken_as_resolved": "57%"}, "Tauc gap": {"bar": "missed, with an error in a change of 23%, against a bar of 9% and 39% for predicting no change", "least_change_taken_as_resolved": "26%"}, "mean bond length": {"bar": "missed, with an error in a change of 2.7% among films, against a bar of 2% and 22% for predicting no change", "least_change_taken_as_resolved": "4%"}, "mean coordination number": {"bar": "missed, with an error in a change of 13% (15% among films), against a bar of 10% and 69% for predicting no change", "least_change_taken_as_resolved": "17%"}}}, "atoms_in_the_cell": {"Hf": 20, "La": 6, "O": 65, "Si": 8}, "density_g_per_cm3": 7.556, "youngs_modulus_gpa": 144.173, "mean_coordination": 6.059, "mean_bond_length_angstrom": 2.139, "formation_energy_ev_per_atom": -3.594, "static_dielectric_constant": 19.257, "refractive_index": 1.992, "tauc_gap_ev": 5.695, "bulk_modulus_gpa": 105.054, "shear_modulus_gpa": 56.704, "electronic_dielectric_constant": 3.87, "hse06_gap_between_levels_at_gamma_ev": 5.47, "failures": [], "structure_from_the_learned_potential": {"cubic_cell_side_angstrom": 10.79, "positions_angstrom": {"Hf": [[8.939, 10.421, 4.895], [1.046, 6.175, 7.019], [7.223, 8.288, 10.54], [0.919, 4.71, 2.309], [4.494, 7.483, 8.578], [9.769, 7.878, 2.696], [4.852, 10.327, 10.36], [5.572, 2.166, 8.414], [2.013, 10.112, 2.25], [6.617, 2.894, 1.087], [8.523, 3.228, 7.38], [5.845, 9.576, 6.858], [4.059, 4.422, 3.241], [2.081, 5.431, 9.792], [7.026, 2.457, 4.541], [0.963, 9.086, 5.858], [3.718, 7.09, 1.172], [6.989, 6.086, 3.192], [9.713, 1.52, 1.714], [5.59, 5.008, 6.179]], "La": [[9.107, 5.315, 10.78], [8.462, 7.237, 7.31], [2.917, 2.185, 0.548], [0.191, 9.002, 10.005], [1.245, 1.82, 4.47], [3.912, 7.699, 4.51]], "O": [[1.791, 7.314, 5.503], [10.106, 8.63, 4.634], [10.645, 6.297, 1.669], [7.69, 9.282, 6.095], [6.636, 8.172, 8.464], [6.191, 0.022, 3.452], [1.902, 4.301, 0.612], [0.347, 8.999, 1.725], [8.626, 3.769, 5.255], [10.559, 0.033, 6.288], [3.637, 1.044, 8.921], [1.755, 4.309, 6.589], [5.089, 6.072, 2.376], [4.285, 5.69, 10.248], [6.884, 6.253, 10.351], [6.94, 6.251, 5.463], [4.814, 7.763, 6.616], [8.521, 4.848, 8.411], [7.405, 4.661, 1.634], [9.071, 7.815, 9.854], [10.313, 2.318, 7.542], [3.523, 0.599, 3.055], [0.342, 5.728, 8.971], [2.342, 3.477, 9.055], [7.704, 2.13, 2.676], [9.353, 10.778, 8.62], [1.029, 1.084, 1.755], [4.457, 9.496, 8.563], [8.381, 9.611, 3.025], [6.143, 3.749, 9.91], [2.782, 6.504, 8.11], [1.05, 0.423, 8.674], [6.329, 9.565, 1.227], [4.746, 3.216, 1.746], [3.074, 10.472, 0.441], [9.031, 6.058, 3.762], [9.501, 0.022, 0.228], [9.977, 1.003, 3.68], [7.685, 1.844, 8.644], [2.371, 3.293, 3.1], [8.079, 7.388, 1.638], [5.054, 1.939, 4.643], [5.694, 0.675, 7.251], [1.599, 10.131, 4.23], [10.274, 3.425, 1.462], [5.655, 5.715, 8.14], [2.432, 9.966, 6.978], [6.114, 4.306, 4.068], [0.142, 4.225, 4.144], [4.264, 3.486, 7.377], [10.042, 5.724, 6.149], [2.145, 7.269, 10.736], [6.58, 3.296, 6.725], [8.238, 1.983, 0.164], [7.116, 10.327, 9.832], [4.601, 10.017, 5.193], [4.963, 8.147, 10.602], [5.404, 1.482, 10.575], [6.275, 8.084, 3.513], [0.103, 8.083, 7.486], [3.985, 5.329, 5.081], [3.389, 8.59, 2.378], [8.04, 1.221, 5.676], [2.657, 5.881, 2.624], [2.321, 1.802, 6.845]], "Si": [[6.763, 9.438, 2.768], [10.477, 0.751, 7.767], [2.522, 0.498, 7.865], [8.334, 0.661, 9.846], [2.652, 3.327, 7.475], [4.734, 0.441, 4.108], [9.646, 4.941, 4.794], [5.788, 5.279, 9.714]]}}, "structure_relaxed_by_dft": {"cubic_cell_side_angstrom": 10.76, "positions_angstrom": {"Hf": [[8.921, 10.414, 4.905], [1.047, 6.132, 6.991], [7.202, 8.276, 10.521], [0.905, 4.703, 2.301], [4.466, 7.453, 8.557], [9.735, 7.876, 2.693], [4.831, 10.303, 10.341], [5.554, 2.16, 8.381], [2.006, 10.079, 2.24], [6.604, 2.875, 1.078], [8.497, 3.201, 7.327], [5.815, 9.545, 6.855], [4.05, 4.408, 3.241], [2.084, 5.385, 9.757], [6.976, 2.44, 4.526], [0.973, 9.049, 5.838], [3.708, 7.068, 1.157], [6.972, 6.082, 3.171], [9.677, 1.505, 1.716], [5.574, 4.999, 6.169]], "La": [[9.086, 5.29, 10.726], [8.435, 7.226, 7.28], [2.912, 2.167, 0.596], [0.22, 8.944, 9.97], [1.224, 1.845, 4.481], [3.905, 7.667, 4.481]], "O": [[1.781, 7.272, 5.471], [10.084, 8.621, 4.622], [10.614, 6.291, 1.654], [7.666, 9.286, 6.087], [6.603, 8.152, 8.437], [6.202, 0.073, 3.504], [1.9, 4.281, 0.615], [0.354, 8.968, 1.719], [8.568, 3.766, 5.216], [10.548, 0.034, 6.283], [3.666, 1.038, 8.907], [1.72, 4.248, 6.52], [5.07, 6.081, 2.396], [4.278, 5.659, 10.23], [6.861, 6.245, 10.338], [6.922, 6.248, 5.441], [4.785, 7.728, 6.603], [8.475, 4.82, 8.38], [7.381, 4.65, 1.629], [9.044, 7.788, 9.82], [10.3, 2.325, 7.537], [3.536, 0.605, 2.99], [0.343, 5.702, 8.941], [2.321, 3.447, 9.013], [7.69, 2.114, 2.666], [9.339, 10.756, 8.606], [1.01, 1.077, 1.76], [4.43, 9.464, 8.542], [8.374, 9.619, 3.021], [6.146, 3.727, 9.879], [2.801, 6.39, 8.052], [1.07, 0.428, 8.675], [6.307, 9.585, 1.242], [4.744, 3.227, 1.742], [3.02, 10.428, 0.414], [9.012, 6.063, 3.75], [9.428, 10.741, 0.252], [9.955, 1.021, 3.693], [7.656, 1.83, 8.606], [2.36, 3.289, 3.091], [8.045, 7.389, 1.637], [4.979, 1.973, 4.637], [5.669, 0.683, 7.191], [1.629, 10.105, 4.228], [10.244, 3.414, 1.449], [5.651, 5.695, 8.12], [2.422, 9.895, 7.0], [6.104, 4.292, 4.06], [0.129, 4.21, 4.129], [4.247, 3.486, 7.353], [10.005, 5.687, 6.142], [2.171, 7.271, 10.637], [6.548, 3.274, 6.694], [8.238, 1.994, 0.142], [7.065, 10.302, 9.781], [4.56, 9.997, 5.175], [4.967, 8.134, 10.581], [5.396, 1.478, 10.589], [6.268, 8.095, 3.52], [0.11, 8.045, 7.463], [3.963, 5.302, 5.072], [3.394, 8.571, 2.357], [8.058, 1.266, 5.689], [2.65, 5.87, 2.595], [2.337, 1.76, 6.822]], "Si": [[6.752, 9.455, 2.781], [10.473, 0.757, 7.763], [2.544, 0.473, 7.862], [8.3, 0.653, 9.815], [2.636, 3.301, 7.431], [4.697, 0.462, 4.103], [9.602, 4.93, 4.775], [5.787, 5.257, 9.689]]}}, "run_times": ["melt and quench on the learned potential PET-MAD-S 1.6 (with VASP's single points, to correct its pressure), 6 runs (96 to 102 atoms): 6,900 to 11,826 s each on 4 vCPUs (AMD EPYC).", "r²SCAN+rVV10 relaxation in VASP, 6 runs (96 to 102 atoms): 470 to 3,016 s each on 16 vCPUs (AMD EPYC, Intel Xeon).", "r²SCAN response to a field in VASP, 4 runs (99 to 102 atoms): 1,252 to 2,500 s each on 16 vCPUs (AMD EPYC, Intel Xeon).", "r²SCAN+rVV10 force constants in VASP, 4 runs (99 to 102 atoms): 678 to 1,124 s each on 16 vCPUs (AMD EPYC, Intel Xeon).", "r²SCAN+rVV10 elastic constants in VASP, 6 runs (96 to 102 atoms): 1,005 to 2,796 s each on 16 vCPUs (AMD EPYC, Intel Xeon).", "HSE06 levels in VASP, 4 runs (99 to 102 atoms): 224 to 412 s each on 16 vCPUs (AMD EPYC, Intel Xeon).", "r²SCAN optical spectrum in VASP, 4 runs (99 to 102 atoms): 648 to 1,313 s each on 16 vCPUs (AMD EPYC, Intel Xeon)."]}